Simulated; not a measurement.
{"formula": "YbCd6", "space_group": "I23", "property": "relaxed structure and ground state", "method": {"name": "revPBE+D3", "program": "dft", "in_general": "The crystal is relaxed with density functional theory in a plane-wave PAW code, using revPBE+D3, with spin. That is revPBE, a GGA functional, with the D3(BJ) correction for dispersion forces. DFT starts from a learned potential's guess (PET-MAD or PET-OMat) where that lies near the starting structure, and from the starting structure too where the guess goes far. A few collinear magnetic orders are tried wherever a moment survives, and the relaxation keeps the starting symmetry unless such an order lowers it. All this is at 0 K, for perfectly ordered crystals, without zero-point energy, spin–orbit coupling or a Hubbard U.", "caveats": ["In the real crystal, the Cd₄ tetrahedron at the centre of each cluster takes several orientations at random. Here they all have the same idealised one, with corners on the threefold axes."]}, "notes": ["Yb's 4f electrons are in the valence. Functionals often place such levels poorly, and we haven't tested revPBE+D3 on them."], "structure": {"cell": {"a": 15.419}, "sites": [["Yb", "24f", -0.0017, 0.1874, 0.3004], ["Cd", "24f", -0.0004, 0.2385, 0.093], ["Cd", "8c", 0.434, 0.434, 0.434], ["Cd", "24f", 0.2004, 0.1181, 0.3393], ["Cd", "8c", 0.1565, 0.1565, 0.1565], ["Cd", "24f", -0.0014, 0.4048, 0.3437], ["Cd", "12d", 0.406, 0, 0], ["Cd", "8c", 0.8273, 0.8273, 0.8273], ["Cd", "24f", 0.7998, 0.8846, 0.6542], ["Cd", "12e", 0.1863, 0, 0.5]], "relaxed_in": "revPBE+D3", "starting_structure": "one of 1971 from the Crystallography Open Database, in which we moved one misplaced Cd site", "before_relaxation": {"space_group": "I23", "cell": {"a": 15.638}, "sites": [["Yb", "24f", 0, 0.1879, 0.3014], ["Cd", "24f", 0, 0.2305, 0.0914], ["Cd", "8c", 0.43, 0.43, 0.43], ["Cd", "24f", 0.201, 0.114, 0.3434], ["Cd", "8c", 0.1645, 0.1645, 0.1645], ["Cd", "24f", 0, 0.4055, 0.3488], ["Cd", "12d", 0.4065, 0, 0], ["Cd", "8c", 0.8355, 0.8355, 0.8355], ["Cd", "24f", 0.799, 0.886, 0.6566], ["Cd", "12e", 0.1956, 0, 0.5]]}}, "values": {"volume_Å3_per_atom": 21.82, "density_g_per_cm3": 9.21, "formation_energy_eV_per_atom": -0.196, "band_gap_eV": 0.0, "magnetic_order": "none"}, "notes_on_the_results": {"notes": ["Relaxed YbCd₆: space group I23, 84 atoms in the primitive cell, 21.82 Å³ per atom, 9.21 g/cm³", "Neighbours: Yb has 16 Cd at 3.23 to 3.64 Å. Cd1, Cd7 and Cd8 have 7 Cd at 2.84 to 3.10 Å and 3 Yb at 3.23 to 3.38 Å. Cd2 has 7 Cd (1 at 2.85 and 6 at 2.88 Å). Cd3 has 7 Cd at 2.91 to 3.08 Å and 3 Yb (1 at 3.25, 1 at 3.35 and 1 at 3.36 Å). Cd4 has 6 Cd (3 at 2.90 and 3 at 2.96 Å) and 3 Yb at 3.33 Å. Cd5 has 9 Cd at 2.79 to 3.18 Å and 3 Yb (1 at 3.42, 1 at 3.43 and 1 at 3.45 Å) [icosahedron]. Cd6 has 9 Cd at 2.90 to 3.22 Å and 2 Yb at 3.32 Å. Cd9 has 10 Cd at 2.79 to 3.22 Å and 2 Yb at 3.64 Å [icosahedron].", "DFT ends in this structure both from the starting structure and from a learned potential's guess.", "Formation energy: −0.196 eV per atom, from fcc Yb (space group Fm-3m) and hcp Cd (space group P6_3/mmc).", "Magnetism: no moments. No lower state came from starting with parallel spins.", "Band gap (revPBE+D3): none, so it is a metal. The density of states at the Fermi level, averaged over about 0.1 eV, is 0.52 per eV per atom."]}, "run_times": {"this_calculation": ["The learned potential PET-MAD, first guess at the structure, which DFT may not use (84 atoms): 17 s on 4 vCPUs (AMD EPYC).", "revPBE+D3 single point, 5 runs (84 atoms): from 92 s (3×3×3 k-mesh, light settings) to 8.0 min (3×3×3 k-mesh, spin-polarised, light settings) on 16 vCPUs (AMD EPYC), summing to 21 min.", "revPBE+D3 relaxation, 2 runs (84 atoms, 5 steps): 4.9 min (2×2×2 k-mesh) and 13 min (3×3×3 k-mesh) on 16 vCPUs (AMD EPYC).", "revPBE+D3 single point with band energies (84 atoms, 3×3×3 k-mesh, bands at 25 k-points): 21 min on 16 vCPUs (AMD EPYC).", "s-dftd3, D3 dispersion energies at several volumes (84 atoms): 1 s on 4 vCPUs (Intel Xeon).", "Together these used 16 vCPU-hours."]}}